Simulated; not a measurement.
{"formula": "Rh5ZnIn4", "space_group": "P4/mmm", "property": "electric field gradients and quadrupole couplings", "method": {"name": "r²SCAN", "program": "dft", "known_error": "In our tests on 74 crystals, 83 quadrupole couplings of various elements lay typically 10% from the measured ones, and within 25% four times in five, though small ones can be far off."}, "notes": ["The gradients are for atoms at rest. Vzz is the tensor's principal value of largest size. A coupling is the size of eQVzz/h, for the isotope's tabulated quadrupole moment Q (Stone, IAEA, INDC(NDS)-0833, 2021). A site's number counts its element's sites in the structure's order.", "Spin–orbit coupling is left out, which can move the gradients at and beside In. In our tests it moved some heavy elements' by next to nothing, and Bi's in Bi₂Se₃ by over half."], "caution": "Some of these results are doubtful; see the notes after them.", "values": {"sites": {"Rh1": {"Vzz_1e21_V_per_m2": 0.82, "asymmetry": 0.0}, "Rh2": {"Vzz_1e21_V_per_m2": 0.43, "asymmetry": 0.0}, "Rh3": {"Vzz_1e21_V_per_m2": -0.66, "asymmetry": 0.0}, "Zn": {"Vzz_1e21_V_per_m2": null}, "In1": {"Vzz_1e21_V_per_m2": 0.02}, "In2": {"Vzz_1e21_V_per_m2": -0.26, "asymmetry": 0.0, "Vzz_axis": "along c (towards a neighbouring Zn)", "isotope": "115In", "quadrupole_coupling_size_MHz": 4.83, "highest_NQR_line_MHz": 0.805}}}, "structure": {"cell": {"a": 3.168, "c": 15.749}, "sites": [["Rh", "1a", 0, 0, 0], ["Rh", "2g", 0, 0, 0.2048], ["Rh", "2g", 0, 0, 0.4093], ["Zn", "1d", 0.5, 0.5, 0.5], ["In", "2h", 0.5, 0.5, 0.1032], ["In", "2h", 0.5, 0.5, 0.3101]], "relaxed_in": "r²SCAN", "starting_structure": "a calculated one from the Alexandria database"}, "ground_state": {"method": "r²SCAN", "program": "dft", "energy_above_hull_meV_per_atom": 4, "magnetic_order": "none"}, "notes_on_the_results": {"notes": ["In 10²¹ V/m², Vzz comes out as +0.21 (asymmetry 0.00) at Zn. That isn't given as a value, since it changes much with the k-points.", "At In1, a coarser mesh of k-points changes the gradient by 58%.", "At In2, a coarser mesh of k-points changes the gradient by 13%.", "By Löwdin's projections, In1's p orbital along the axis of Vzz holds 0.70 electrons, and the two across it 0.70 each on average; In2's p orbital along the axis of Vzz holds 0.77 electrons, and the two across it 0.71 each on average. These counts move charge from anions to cations, so they compare only between sites with like neighbours, and to about 0.03 electron. In our tests an imbalance of under 0.2 electron followed the gradient poorly.", "At Rh1, Rh2 and Rh3, a coarser mesh of k-points may change the gradient by up to a quarter, or by 0.04 × 10²¹ V/m² where it is small.", "At In1 the asymmetry comes out as 0.00, with Vzz along c, and 115In's coupling and highest NQR line as 0.383 and 0.064 MHz. Only Vzz is given as a value, and it shows only that the gradient is near zero, since in a metal so small a one may be mostly the k-mesh's noise."]}, "run_times": {"this_property": ["r²SCAN single point with electric field gradients (10 atoms, 2,592 k-points): 19 s on 16 vCPUs (AMD EPYC).", "r²SCAN single point with electric field gradients (10 atoms, 1,176 k-points): 38 s on 4 vCPUs (AMD EPYC).", "r²SCAN single point (10 atoms, 576 k-points): 29 s on 4 vCPUs (AMD EPYC).", "Together these used 9.5 vCPU-minutes."]}}